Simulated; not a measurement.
{"formula": "Y2MgIrO6", "space_group": "P2_1/c", "property": "lattice thermal conductivity", "of": {"temperature_K": 600}, "method": {"name": "the phonons' Boltzmann equation with three-phonon, four-phonon and isotope scattering but none by spins, and wave-like tunnelling between branches, on forces from r²SCAN", "program": "The DFT code, phono3py 4.13 and FourPhonon 1.3, with our own scripts for the force constants", "known_error": "Our test against measurement left out runs that failed such a check."}, "notes": ["The crystal is taken as perfectly ordered, and any mixing of its elements on one kind of site, as in a solid solution, would usually lower the conductivity, and greatly if their masses differ widely.", "The forces are those of the antiferromagnetic state that was calculated, at 0 K. Heat that the spins carry is left out, and so is their scattering of phonons. That scattering would lower the lattice's part, above all where the spins are disordered. In our test at 300 K, MnF₂, MnO and MnTe, and NiO and Fe₂O₃ with a U, came out at 0.7 to 1.4 times their measured conductivities, but Cr₂O₃ at 3.4 times.", "An element's sites are numbered in the order in which the structure lists them.", "Wavevectors q are in the reciprocal axes of the conventional cell.", "The values leave out spin–orbit coupling.", "The remaining notes are on the crystal's structure and ground state.", "The ground state's band edges weren't searched for again with spin–orbit coupling, so its gap with that may be too wide. The ground state's two gaps alone don't show whether spin–orbit coupling has inverted the bands.", "The magnetic orders were compared without spin–orbit coupling, which is strong on Ir, and can change which is lowest.", "r²SCAN can choose the wrong magnetic order, or give one to a crystal that really has none."], "caution": "Some of these results are doubtful; see the notes after them.", "values": {"conductivity_W_per_m_K": null}, "structure": {"cell": {"a": 5.299, "b": 5.675, "c": 9.278, "beta": 124.97}, "sites": [["Y", "4e", 0.2726, 0.0747, 0.7473], ["Mg", "2a", 0, 0, 0], ["Ir", "2d", 0.5, 0, 0.5], ["O", "4e", 0.1337, 0.0417, 0.2533], ["O", "4e", 0.2463, 0.6968, 0.0606], ["O", "4e", 0.3789, 0.1999, 0.0601]], "relaxed_in": "r²SCAN", "starting_structure": "a guess, made by putting other elements into another crystal's structure, and relaxing or resizing it with learned potentials"}, "ground_state": {"method": "r²SCAN", "program": "dft", "energy_above_hull_meV_per_atom": 31, "magnetic_order": "antiferromagnetic"}, "notes_on_the_results": {"notes": ["The conductivity isn't settled, since the fitted force constants miss the cubic forces by 33.7%, where the limit is 25%. That is a failure of the fit, which in a magnet or a metal can come of the electrons changing their state as the atoms move.", "The solution itself came to 2.78 W/(m K), as a mean over directions. That and the figures below may be far off, and count as no values. The force constants were fitted to the forces in 34 randomly displaced supercells, with Born charges found by perturbation theory with PBEsol+U, on the crystal as relaxed in that, with a U of 2.5 eV on Ir.", "By direction, the solution came to 2.80 W/(m K) along a, 2.95 along b and 2.69 along c, and its principal values are 2.59, 2.81 and 2.95. The lowest lies 9° from the normal to a and b.", "The heat capacity is 3.38 MJ/(m³ K). In displacements as large as classical thermal motion's, the cubic forces are 24% of the harmonic ones. The strongest bonds set that figure, which says little of a loosely held atom. Over all the modes, most of which carry little heat, the phonons' widths are on average 4.2% of their frequencies. Four-phonon collisions make 12% of the scattering of those that carry the heat.", "Half of the heat is carried by phonons below 59 cm⁻¹, and nine tenths below 190, in a spectrum that reaches 681. Half is carried by free paths of over 18 nm, in modes that hold 0.48% of the heat capacity. Half is carried by phonons that are faster than 3.0 km/s, and half by those that live longer than 4.4 ps. These medians follow whichever modes still carry the heat, so more scattering can raise them.", "By frequency, in steps of 50 cm⁻¹ from zero, the shares of the heat are 29, 47, 10, 5, 2, 1 and 1%, with 5% above 350. By branch, counted from the lowest at each wavevector, the first 6 carry 25, 22, 26, 6, 2 and 1%, and the other 54 together 17%.", "These are the 8 modes with the largest shares of the heat on this mesh of 315 wavevectors, each with its number of equivalent wavevectors, its frequency, speed and lifetime, and their joint share: branch 3 at q = (0, 1/7, 0), ×2, 56 cm⁻¹, 6.5 km/s, 15 ps, 6.2%; branch 3 at q = (1/9, 0, −1/45), ×2, 46 cm⁻¹, 5.6 km/s, 16 ps, 4.5%; branch 3 at q = (1/9, 0, −2/9), ×2, 50 cm⁻¹, 5.7 km/s, 15 ps, 4.5%; branch 3 at q = (0, 0, 1/5), ×2, 53 cm⁻¹, 5.7 km/s, 8.7 ps, 2.7%; branch 1 at q = (1/9, 0, −2/9), ×2, 25 cm⁻¹, 3.5 km/s, 20 ps, 2.2%; branch 3 at q = (1/9, 1/7, −1/45), ×4, 73 cm⁻¹, 5.8 km/s, 3.9 ps, 2.1%; branch 2 at q = (0, 1/7, 0), ×2, 31 cm⁻¹, 3.6 km/s, 15 ps, 2.0%; branch 1 at q = (0, 0, 1/5), ×2, 25 cm⁻¹, 3.1 km/s, 22 ps, 2.0%. The modes nearest Γ also stand for the longer waves that the mesh misses, so their shares, and those of the lowest frequencies, depend on the mesh.", "It would be 12% higher without four-phonon scattering, the same with one isotope of each element, and the same by relaxation times. Tunnelling between modes gives 20% of it, or 0.57 W/(m K), which is left out of the shares of the heat above. Our own correction for the longest sound waves, which phono3py's mesh samples poorly, gives 15% of the conductivity. In grains of 100 nm, whose walls scatter every phonon, it is 2.28 W/(m K), or 82% as much. That includes 0.57 W/(m K) of tunnelling, which was calculated again with the walls' scattering added to the modes' widths. Of the heat in those grains, tunnelling aside, half is carried below 73 cm⁻¹ and nine tenths below 243, and the lowest three branches carry 66%. With tunnelling, the conductivity within such a grain is 2.28 W/(m K) along a, 2.42 along b and 2.20 along c. Tunnelling isn't calculated again for the mean values without four-phonon scattering and with one isotope of each element, but is held at 0.57 W/(m K).", "By the fitted force constants, the lowest optical mode at Γ is 82 cm⁻¹, with 47% of its kinetic energy on Y, 32% on Ir and 19% on O (10% on O2); and the lowest mode of the waves that double the cell, at q = (0, 0, 1/2), is 57 cm⁻¹, moving the atoms mostly along a, with 39% of its kinetic energy on Ir, 37% on Y and 20% on O. A mode can be low because its atoms are heavy, so these shares needn't show which atom is held most loosely.", "At 600 K its phonons are strongly damped. Heat then also shifts their frequencies, which is left out, and can change the value by a third or more.", "A separate calculation of its harmonic spectrum, by frozen waves, found no imaginary mode at its own wavevectors.", "The remaining notes are on the crystal's structure and ground state.", "Without a U, the gap in r²SCAN of a compound with moments on an open d shell can be several times too narrow."]}, "run_times": {"this_property": ["Drawing of randomly displaced supercells: 3 s on 4 vCPUs (AMD EPYC).", "r²SCAN single point, 38 runs (spin-polarised): from 2.3 min (120 atoms, 18 k-points) to 18 min (160 atoms, 20 k-points) on 16 vCPUs (AMD EPYC), summing to 5.7 h.", "r²SCAN single point, 2 runs (200 atoms, 32 k-points, spin-polarised): 13 to 14 min each on 32 vCPUs (AMD EPYC).", "PBEsol+U single point, 4 runs (40 atoms, spin-polarised): from 11 s (24 k-points) to 33 s (96 k-points) on 16 vCPUs (AMD EPYC), summing to 86 s.", "PBEsol+U search for the lowest filling of the orbitals (40 atoms, 9 k-points, spin-polarised, light settings): 3.3 min on 4 vCPUs (AMD EPYC).", "PBEsol+U relaxation (40 atoms, 48 k-points, spin-polarised, 7 steps): 37 s on 16 vCPUs (AMD EPYC).", "PBEsol+U single point with band energies, 2 runs (40 atoms, 96 k-points, spin-polarised): 34 s (bands at 21 k-points) and 88 s (bands at 114 k-points) on 16 vCPUs (AMD EPYC).", "PBEsol+U DFPT permittivity and Born charges with their ground state (40 atoms, 96 k-points, further k-points of its own for the field's response, spin-polarised): 3.4 min on 16 vCPUs (AMD EPYC).", "phono3py and FourPhonon, phonon Boltzmann transport with three-phonon scattering and randomly sampled four-phonon processes, after a fit of force constants to given forces (20 atoms, 315 three-phonon q-points): 5.8 min on 16 vCPUs (AMD EPYC).", "Together these used 109 vCPU-hours."]}}